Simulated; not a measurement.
{"formula": "PaPuZr2N4", "space_group": "P2/m", "property": "magnetic ground state among collinear orders", "method": {"name": "r²SCAN", "program": "dft", "known_error": "On compounds of Ce, Yb and the actinides in our tests, it told rightly whether a magnet has a net moment or is an antiferromagnet in 29 of 41, and gave moments to 30 of 43 that have no magnetic order."}, "notes": ["The moments are spins alone, and a site's is that within a sphere whose radius is about 0.4 of its atom's shortest bond.", "A label such as N1 counts that element's sites, in the structure's order.", "The values with spin–orbit coupling rest on a further run, with no atom moved and the spins started along c. All the others leave it out. A small change in an actinide's spin doesn't show that the coupling matters little.", "Few compounds of Pa have been made, so a missing competing phase is likelier than usual.", "A partly filled 5f shell has several states in r²SCAN, and a calculation can end in one that is up to 0.1 eV per atom above the lowest, with another gap and another ranking of the magnetic orders. In our tests, r²SCAN's volumes for metals with moments on plutonium ran from 6% too small to 10% too large.", "The moments on plutonium are the spins alone, without the orbital moment, which opposes the spin and is usually as large or larger. The real moments on plutonium, and their order, may be quite different, and in many such metals they vanish. With five 5f electrons plutonium's real moment is about 1 μB at most, and with six it is zero, so a larger spin here doesn't mean a larger real moment.", "The fillings of the 5f orbitals in these states weren't compared, so some of the difference between them may not be a coupling of the spins.", "DFT can miss strong correlation in the 5f bands of protactinium and plutonium, so the real states at the Fermi level may be quite different.", "r²SCAN can give a metal moments that are too large, or that the real one lacks, and can choose the wrong order."], "caution": "Some of these results are doubtful; see the notes after them.", "structure": {"cell": {"a": 5.741, "b": 3.316, "c": 5.967, "beta": 108.55}, "sites": [["Pa", "1a", 0, 0, 0], ["Pu", "1e", 0.5, 0.5, 0], ["Zr", "1f", 0, 0.5, 0.5], ["Zr", "1g", 0.5, 0, 0.5], ["N", "2m", 0.2332, 0, 0.7219], ["N", "2n", 0.2538, 0.5, 0.2773]], "relaxed_in": "r²SCAN", "starting_structure": "a calculated one from the Alexandria database"}, "values": {"magnetic_order": "antiferromagnetic", "kind_of_order_is_decided_in_this_method": true, "net_moment_μB_per_formula_unit": 0.0, "site_moments_μB": {"Pu": [4.35, -4.35], "N1": [0.06, -0.06], "N2": [0.04, -0.04]}, "with_spin_orbit": {"sizes_of_spin_moments_μB": {"Pu": 4.1}}, "without_it_on_the_same_k_points": {"sizes_of_spin_moments_μB": {"Pu": 4.35}}, "list_of_orders": [{"order": "the ground state's order (spins opposed in none of the Pu–Pu pairs at 3.33 Å, all at 5.79 Å and all at 5.91 Å)", "energy_meV_per_magnetic_atom": -16.5}, {"order": "parallel spins", "energy_meV_per_magnetic_atom": 0}, {"order": "spins opposed in none of the Pu–Pu pairs at 3.33 Å, all at 5.79 Å and none at 5.91 Å", "energy_meV_per_magnetic_atom": 0.9}, {"order": "spins opposed in none of the Pu–Pu pairs at 3.33 Å, none at 5.79 Å and all at 5.91 Å", "energy_meV_per_magnetic_atom": 1.5}, {"order": "spins opposed in all of the Pu–Pu pairs at 3.33 Å, all at 5.79 Å and none at 5.91 Å", "energy_meV_per_magnetic_atom": 30}]}, "ground_state": {"method": "r²SCAN", "program": "dft", "energy_above_hull_meV_per_atom": 19}, "notes_on_the_results": {"notes": ["By their coarse meshes of k-points, the list's energies can be several meV off.", "Spins are parallel out to 3.32 Å, and opposed in all of the Pu–Pu pairs at 5.74 Å and in all at 5.97 Å. The spins form alternating (1 0 −1) layers, 4.7 Å apart.", "This is the lowest state found from nine collinear starts. The list's distances and energies, per Pu, are from rougher runs with fewer k-points, on the structure relaxed from parallel spins. With the two compared states relaxed and with the full k-points, this state lies 31 meV per Pu below parallel spins. The list leaves out further states, from +33 up."]}}